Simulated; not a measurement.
{"formula": "Bi2Cu2O2SeS", "space_group": "P4mm", "property": "Seebeck coefficient against doping and temperature", "of": {"carriers": "electrons"}, "method": {"name": "Boltzmann equation at a constant relaxation time, on r²SCAN's bands with spin–orbit coupling", "program": "The DFT code and BoltzTraP2 26.3.1", "known_error": "In our tests on 18 doped crystals with gaps under 1 eV in r²SCAN, it missed 76 measured coefficients by 24 μV/K in the median, and nine in ten by under 100. Our checks add no k-points between the lines that a note describes, so a value can occasionally be off by several times what they show, above all where many bands cross near an edge, as in a supercell."}, "notes": ["The undoped values hang on the gap, and the coefficient above all on the assumption that electrons and holes have the same relaxation time. At 300 K they hold only for a perfect crystal, since a real one's defects can outnumber so few carriers.", "Each mass is that of one parabolic band with as many electrons and the same conductivity or Seebeck coefficient. Those are of the electrons alone, and count the undoped crystal's own among them.", "The values without an axis are for grains of all orientations side by side.", "While one sign of carrier conducts, the coefficient depends on how the relaxation time changes with energy, and not on its length. The second set of values has scattering in proportion to the density of states, which in doped crystals missed measurements by more, nearly always falling short, and sometimes had the wrong sign.", "Doping only moves the Fermi level in the static crystal's bands, which is crude at 10²¹ per cm³. Phonon drag and polarons are left out, and whether the crystal can be so doped or so heated isn't calculated.", "The remaining notes are on the crystal's structure and ground state.", "The ground state's two gaps alone don't show whether spin–orbit coupling has inverted the bands.", "r²SCAN puts Cu's and Ag's filled d levels too high, so such a compound's gap is typically 0.6 to 1.1 eV too narrow, and can close.", "With spin–orbit coupling a gap in r²SCAN is usually too narrow, unless the bands are inverted, so it needn't be nearer the real one than the gap without."], "caution": "Some of these results are doubtful; see the notes after them.", "structure": {"cell": {"a": 3.891, "c": 8.831}, "sites": [["Bi", "1a", 0, 0, 0], ["Bi", "1b", 0.5, 0.5, 0.2859], ["Cu", "2c", 0.5, 0, 0.6604], ["O", "2c", 0.5, 0, 0.1394], ["Se", "1a", 0, 0, 0.4735], ["S", "1b", 0.5, 0.5, 0.8097]], "relaxed_in": "r²SCAN", "starting_structure": "a calculated one from the Open Quantum Materials Database"}, "values": {"net_doping_per_cm3": [1e+18, 1e+19, 1e+20, 1e+21], "seebeck_coefficient_microvolt_per_K": {"300 K": [-321, -152, -73, null], "600 K": [-187, -239, -134, -76], "900 K": [-146, -173, -187, -105]}, "seebeck_coefficient_with_scattering_by_density_of_states_microvolt_per_K": {"300 K": [-257, -83, -28, null], "600 K": [-229, -159, -51, -1], "900 K": [-165, -154, -83, -4]}, "seebeck_coefficient_by_axis_microvolt_per_K": {"a": {"300 K": [-327, -159, -79, null], "600 K": [-191, -249, -138, -67], "900 K": [-148, -176, -186, -95]}, "c": {"300 K": [-299, -122, -2, null], "600 K": [-163, -177, -80, -123], "900 K": [-128, -151, -200, -157]}}, "conductivity_over_relaxation_time_1e18_per_ohm_m_s": {"300 K": [0.1, 0.92, 6.7, null], "600 K": [0.4, 0.88, 6.4, 51], "900 K": [1.9, 2.1, 6.3, 47]}, "conductivity_over_relaxation_time_by_axis_1e18_per_ohm_m_s": {"a": {"300 K": [0.12, 1.1, 9.2, null], "600 K": [0.51, 1.1, 8.9, 64], "900 K": [2.5, 2.8, 8.6, 60]}, "c": {"300 K": [0.066, 0.55, 1.5, null], "600 K": [0.18, 0.37, 1.4, 23], "900 K": [0.59, 0.65, 1.6, 22]}}, "undoped_seebeck_coefficient_microvolt_per_K": {"300 K": -256, "600 K": -161, "900 K": -143}, "undoped_seebeck_coefficient_with_scattering_by_density_of_states_microvolt_per_K": {"300 K": -507, "600 K": -238, "900 K": -166}, "undoped_seebeck_coefficient_by_axis_microvolt_per_K": {"a": {"300 K": -231, "600 K": -163, "900 K": -145}, "c": {"300 K": -354, "600 K": -146, "900 K": -125}}, "undoped_conductivity_over_relaxation_time_1e18_per_ohm_m_s": {"300 K": 0.0059, "600 K": 0.37, "900 K": 1.8}, "undoped_conductivity_over_relaxation_time_by_axis_1e18_per_ohm_m_s": {"a": {"300 K": 0.0071, "600 K": 0.47, "900 K": 2.5}, "c": {"300 K": 0.0036, "600 K": 0.16, "900 K": 0.58}}, "undoped_carriers_of_each_sign_per_cm3": {"300 K": 4.5e+16, "600 K": 3.7e+18, "900 K": 2.3e+19}, "fermi_level_above_the_conduction_band_bottom_eV": {"300 K": [-0.03, 0.05, 0.19, null], "600 K": [-0.05, 0.0, 0.17, 0.49], "900 K": [-0.01, 0.0, 0.13, 0.46]}, "conductivity_mass_in_electron_masses": {"300 K": [0.28, 0.3, 0.42, null], "600 K": [0.35, 0.36, 0.44, 0.56], "900 K": [0.43, 0.43, 0.47, 0.6]}, "seebeck_mass_in_electron_masses": {"300 K": [0.26, 0.29, 0.55, null], "600 K": [0.38, 0.4, 0.56, 1.3], "900 K": [0.56, 0.57, 0.67, 1.3]}, "highest_power_factor_over_relaxation_time_1e10_W_per_m_K2_s": {"300 K": 8.7, "600 K": 29, "900 K": 52}, "doping_at_that_power_factor_per_cm3": {"300 K": 9e+20, "600 K": 1e+21, "900 K": 1e+21}, "seebeck_coefficient_at_that_power_factor_microvolt_per_K": {"300 K": -42, "600 K": -76, "900 K": -105}, "with_a_coefficient_of_at_least_100_microvolt_per_K": {"highest_power_factor_over_relaxation_time_1e10_W_per_m_K2_s": {"300 K": 2.9, "600 K": 14}, "doping_at_that_power_factor_per_cm3": {"300 K": 4e+19, "600 K": 2e+20}, "seebeck_coefficient_at_that_power_factor_microvolt_per_K": {"300 K": -100, "600 K": -101}}, "gap_of_these_bands_eV": 0.31}, "ground_state": {"method": "r²SCAN", "program": "dft", "energy_above_hull_meV_per_atom": 0, "magnetic_order": "none"}, "notes_on_the_results": {"notes": ["The undoped crystal's own electrons and holes change the coefficient by 10 μV/K or more up to 10¹⁹ per cm³ at 600 K and up to 10¹⁹ at 900 K, and the second set's often at heavier doping and lower temperature too. Those values hang on the gap, and on giving electrons and holes the same relaxation time. r²SCAN usually makes a gap too narrow. HSE06 gives these bands a gap of 0.82 eV.", "The bands have a gap of 0.31 eV, against a gap of 0.69 eV without spin–orbit coupling.", "Within 0.3 eV of their bottom, the conduction bands have minima at Z (one valley) and at Γ (one valley, 0.15 eV higher). Valleys with a barrier of under 15 meV between them count as one. Where two bands cross, the interpolation can make the crossing look like a valley.", "The sums count the calculated bands' states within 1.2 eV of the band edges, with BoltzTraP2's limit on the Fermi function's argument (fd._FD_XMAX) set to 60. For the second set, our script finds the mean squared velocity at each energy in bins of 0.005 meV, on up to eight randomly shifted k-meshes.", "BoltzTraP2 interpolated the bands from 718 k-points that symmetry leaves distinct, and misses further points near the edges by about 1 meV. The crystal's lattice planes lie up to 8.8 Å apart, so each k-point near a band edge was put on a line of 12 across the zone, at right angles to those planes. As a check, the sums were repeated with lines of half as many, and with a Fourier series that is smoother from one line to the next, each time with other random shifts. That changes the given tables of Seebeck coefficients and conductivities by 1% or less, with a coefficient's size taken as at least 86 μV/K and at most 500.", "A null Seebeck coefficient at one doping is where the Fermi level would lie over 0.5 eV beyond the gap, which wasn't calculated.", "The highest power factor is sought among the dopings of 10¹⁷ to 10²¹ per cm³ that give the coefficient the carriers' own sign, and leave the Fermi level within 0.5 eV of the gap. At 300, 600 and 900 K it is still rising at one of those limits. At 300 and 600 K its coefficient is under 100 μV/K in size, so the carriers' own conduction of heat would leave a poor thermoelectric."]}, "run_times": {"this_property": ["r²SCAN+SOC single point with band energies, 3 runs (8 atoms, 128 k-points): from 14 s (bands at 40 k-points) to 30 s (bands at 153 k-points) on 16 vCPUs (AMD EPYC), summing to 73 s.", "r²SCAN+SOC single point with band energies (8 atoms, 128 k-points, bands at 3 k-points): 24 s on 4 vCPUs (AMD EPYC).", "r²SCAN+SOC single point with band energies, 2 runs (8 atoms, 128 k-points): 2.1 min (bands at 212 k-points) and 2.8 min (bands at 213 k-points) on 4 vCPUs (Intel Xeon).", "BoltzTraP2, band interpolation and Boltzmann transport, 3 runs (8 atoms, 12 bands): from 22 s to 41 s (both of those: 718 irreducible k-points) on 4 vCPUs (AMD EPYC), summing to 95 s.", "BoltzTraP2, band interpolation and search for valleys (8 atoms, 12 bands, 299 irreducible k-points): 14 s on 4 vCPUs (AMD EPYC).", "Together these used 48 vCPU-minutes."]}}